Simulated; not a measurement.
{"formula": "Sc3ZrFe8", "space_group": "R3m", "property": "Bader charges", "method": {"name": "r²SCAN, with Bader's analysis of the density", "program": "our DFT code", "known_error": "In our tests on over 100 crystals, our DFT code's and VASP's mean charges of an element differed by 0.01 e in the median, and by about 0.3 e at most, in perchlorates, where our DFT code's match a calculation with all the electrons."}, "notes": ["A Bader charge is not an oxidation state: in a salt it's usually smaller, and in an alloy it also counts how the atoms share the space.", "Our own script averages the atoms' charges, and gives any maximum of the density on a bond between two like atoms of a non-metal or metalloid to those atoms.", "Electrons between the atoms, as in an electride, count as an atom's unless the density has a maximum there.", "The remaining notes are on the crystal's structure and ground state.", "r²SCAN can give a metal moments that are too large, or that the real one lacks, and can choose the wrong order."], "structure": {"cell": {"a": 4.989, "c": 24.437}, "sites": [["Sc", "3a", 0, 0, 0], ["Sc", "3a", 0, 0, 0.1241], ["Sc", "3a", 0, 0, 0.4981], ["Zr", "3a", 0, 0, 0.6239], ["Fe", "3a", 0, 0, 0.3116], ["Fe", "3a", 0, 0, 0.8115], ["Fe", "9b", 0.1663, 0.8337, 0.8948], ["Fe", "9b", 0.1665, 0.8335, 0.3947]], "relaxed_in": "r²SCAN", "starting_structure": "a calculated one from the Alexandria database"}, "values": {"mean_charges_e": {"Sc": 1.42, "Zr": 1.29, "Fe": -0.69}, "mean_basin_volumes_Å3": {"Sc": 11.1, "Zr": 15.0, "Fe": 15.9}}, "ground_state": {"method": "r²SCAN", "program": "our DFT code", "energy_above_hull_meV_per_atom": 0, "magnetic_order": "ferrimagnetic"}, "run_times": {"this_property": ["Our DFT code, r²SCAN single point with Bader charges (12 atoms, 500 k-points, spin-polarised): 40 s on 16 vCPUs (AMD EPYC)."]}}